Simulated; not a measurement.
{"formula": "Nb3Te4", "space_group": "P6_3/m", "property": "a calculation that gave no result", "of": {"calculation": "the Boltzmann equation for a metal", "settings": {"spin-orbit": true, "functional": "PBEsol"}}, "method": {"name": "An attempt at harmonic phonons and their coupling to the electrons by linear response in PBEsol, with spin–orbit coupling, and then at the Boltzmann equation", "program": "dft"}, "caution": "The crystal's structure or ground state is in some doubt; see the notes after the results.", "structure": {"cell": {"a": 10.734, "c": 3.649}, "sites": [["Nb", "6h", 0.4889, 0.1018, 0.25], ["Te", "2c", "1/3", "2/3", 0.25], ["Te", "6h", 0.337, 0.2723, 0.25]], "relaxed_in": "r²SCAN+rVV10", "starting_structure": "a measured one from the Crystallography Open Database"}, "ground_state": {"method": "r²SCAN+rVV10", "program": "dft", "energy_above_hull_meV_per_atom": 0, "magnetic_order": "none"}, "notes_on_the_results": {"notes": ["It was stopped before it finished.", "The remaining notes are on the crystal's structure and ground state.", "Learned potentials relaxed some other structures of this formula and put them higher, and DFT didn't calculate them, so one may still be lower."]}, "run_times": {"this_calculation": ["PBEsol single point, 2 runs (14 atoms): 25 s (350 k-points) and 31 s (63 k-points) on 4 vCPUs.", "PBEsol relaxation (14 atoms, 160 k-points, 7 steps): 14 s on 16 vCPUs (AMD EPYC).", "PBEsol+SOC DFPT electron–phonon coupling with its ground state, Boltzmann resistivity and Eliashberg equations, unfinished (14 atoms, 128 k-points, 16-point q-mesh): 20 h on 60 vCPUs (Intel Xeon).", "Together these used 1200 vCPU-hours."]}}